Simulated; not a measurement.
{"formula": "Rh2GaAl", "space_group": "P4/mmm", "property": "orbital make-up of the electronic states", "method": {"name": "r²SCAN, with Löwdin's projections of the states", "program": "our DFT code", "known_error": "In our tests on 61 crystals, our DFT code and VASP agreed within 0.05 eV on a centre and 1 point on a share nine times in ten, but another choice of orbitals often changes a share by 10 to 60% of itself, and typically moves a centre by 0.1 eV, or by 0.3 for an early metal's d and 0.7 for a metal's p."}, "notes": ["Our DFT code projects the states on free atoms' orbitals, made orthogonal by Löwdin's method, and our own script averages over energy, so counts and shares are approximate.", "A shell's centre is the mean energy of the middle 80% of its filled states, over all its element's atoms, and its marks are the means around their 10% and 90% points. Its count includes its share of the bonds, so a formally empty shell has one too.", "Energies are from the Fermi level, and states are counted down to −12 eV, or −17 for Ga 4s, Ga 4p and Al 3p. A shell may have gaps between its marks, so its centre is a mean and needn't be a level. Weight in a distant band can pull a mark far out, and the centre too.", "Densities of states are of both spins, and are converged to about 5%, except beside narrow peaks and in dips. Those at the Fermi level are averaged over about 0.1 eV, so beside a steep edge they take in its tail.", "The rest of the states lies in shells that aren't named, such as most elements' outer s, or in no orbital, as between the atoms. Most metals' empty p shells aren't projected on, so their neighbours' counts and shares take in part of that weight."], "values": {"filled_shells": {"Rh 4d": {"electrons_per_atom": 8.5, "centre_eV": -3.49, "lower_mark_eV": -6.0, "upper_mark_eV": -1.8}, "Ga 4s": {"electrons_per_atom": 1.0, "centre_eV": -8.52, "lower_mark_eV": -10.7, "upper_mark_eV": -5.5}, "Ga 4p": {"electrons_per_atom": 2.1, "centre_eV": -5.04, "lower_mark_eV": -8.9, "upper_mark_eV": -1.9}, "Al 3p": {"electrons_per_atom": 2.0, "centre_eV": -4.94, "lower_mark_eV": -8.5, "upper_mark_eV": -1.9}}, "states_at_the_fermi_level_per_eV_per_atom": 0.27, "mean_states_per_eV_per_atom_in_ranges_from_the_fermi_level": {"−1.5 to 0 eV": 0.2, "−0.3 to 0 eV": 0.21, "0 to 0.3 eV": 0.52, "0 to 1.5 eV": 0.44}, "shares_at_the_fermi_level_percent": {"Rh 4d": 66, "Ga 4p": 15, "Al 3p": 12, "Ga 4s": 1, "the rest": 6}, "states_at_the_fermi_level_per_eV_per_atom_of_its_element": {"Rh 4d": 0.36, "Ga 4s": 0.008, "Ga 4p": 0.16, "Al 3p": 0.13}}, "structure": {"cell": {"a": 2.991, "c": 5.972}, "sites": [["Rh", "2g", 0, 0, 0.2511], ["Ga", "1c", 0.5, 0.5, 0], ["Al", "1d", 0.5, 0.5, 0.5]], "relaxed_in": "r²SCAN", "starting_structure": "a calculated one from the Alexandria database"}, "ground_state": {"method": "r²SCAN", "program": "our DFT code", "energy_above_hull_meV_per_atom": 0, "magnetic_order": "none"}, "notes_on_the_results": {"notes": ["Within 1.5 eV of the Fermi level the density of states, per eV and atom and averaged over about 0.1 eV, is highest (0.74) at +0.30 eV. It stays above half of that from +0.08 to +1.03 eV. Within 1.5 eV of the Fermi level it is lowest (0.14) at −0.50 eV."]}, "run_times": {"this_property": ["Our DFT code, r²SCAN single point with density of states (4 atoms, 864 k-points, 5,324-point k-mesh for the density of states): 17 s on 4 vCPUs (AMD EPYC)."]}}